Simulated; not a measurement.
{"formula": "TaCoGa5", "space_group": "P4/mmm", "property": "plasma frequency and Fermi velocity", "method": {"name": "r²SCAN", "program": "The DFT code and BoltzTraP2 26.3.1", "known_error": "In our tests on 28 metals, its plasma frequencies missed the measured ones by 13% in the median and were mostly too high, most of all in the magnets Fe and FeSn, at 1.7 and 2.6 times the measured."}, "notes": ["BoltzTraP2 interpolated the bands from 8280 irreducible k-points. The sums over the Fermi surface are at 300 K, without spin–orbit coupling. The plasma frequency is Drude's, unscreened. All electrons are taken to have one mean free path λ, which isn't calculated. Correlations that make electrons heavier are left out.", "The remaining notes are on the crystal's structure and ground state.", "r²SCAN puts the magnetic metals Cr, Fe and Co too low in energy beside many of their compounds, so one that has been made can seem unstable, most of all where that element is among its competing phases."], "values": {"plasma_frequency_eV": 4.82, "rms_fermi_velocity_1e5_m_per_s": 6.04, "resistivity_times_mean_free_path_1e-16_ohm_m2": 14.1, "lowest_plasma_frequency_eV": 3.13, "highest_plasma_frequency_eV": 5.47, "resistivity_times_mean_free_path_along_best_axis_1e-16_ohm_m2": 11.2, "resistivity_times_mean_free_path_along_worst_axis_1e-16_ohm_m2": 29.8}, "structure": {"cell": {"a": 4.075, "c": 6.377}, "sites": [["Ta", "1a", 0, 0, 0], ["Co", "1b", 0, 0, 0.5], ["Ga", "1c", 0.5, 0.5, 0], ["Ga", "4i", 0, 0.5, 0.2985]], "relaxed_in": "r²SCAN", "starting_structure": "a calculated one from the Alexandria database"}, "ground_state": {"method": "r²SCAN", "program": "dft", "energy_above_hull_meV_per_atom": 87, "magnetic_order": "none"}, "notes_on_the_results": {"notes": ["The plasma frequency is 5.47 eV in the ab plane and 3.13 along c, with a root mean square of 4.82. On their own k-mesh, these sums have 0.37 states per eV and atom at the Fermi level.", "The resistivity times λ is 11.2 × 10⁻¹⁶ Ω m² in the ab plane and 29.8 along c, with a harmonic mean of 14.1."]}, "run_times": {"this_property": ["r²SCAN single point with band energies, 2 runs (7 atoms, 392 k-points): 8 s (bands at 75 k-points) and 9 s (bands at 180 k-points) on 4 vCPUs (AMD EPYC).", "r²SCAN single point with band energies, 13 runs (7 atoms, 392 k-points): from 5 s (bands at 320 k-points) to 28 s (bands at 2,070 k-points) on 16 vCPUs, summing to 3.3 min.", "BoltzTraP2, band interpolation and Boltzmann transport, 5 runs (7 atoms, 5 bands): from 8 s (75 irreducible k-points) to 85 s (3,043 irreducible k-points) on 4 vCPUs, summing to 2.2 min.", "BoltzTraP2, band interpolation and Boltzmann transport (7 atoms, 5 bands, 8,280 irreducible k-points): 5.0 min on 32 vCPUs (AMD EPYC).", "Together these used 3.7 vCPU-hours."]}}